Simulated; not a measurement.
{"formula": "LiPbAcS3", "space_group": "P2_1/m", "property": "relaxed structure and formation energy", "method": {"name": "r²SCAN+rVV10", "program": "dft", "known_error": "On compounds with a large volume per atom in our tests, it missed measured formation enthalpies by 0.06 eV per atom and volumes by 1.7% on average."}, "notes": ["A learned potential took the relaxation's first steps, and DFT finished it. No distortion of lower symmetry was looked for, except any that an order of spins or orbitals brings, so the crystal may be unstable against one.", "The values with spin–orbit coupling rest on a further run, with no atom moved. All the others leave it out. In our tests on four compounds of Pb, formation energies lay 0.12 eV per atom below measured enthalpies on average without the coupling, and 0.03 below with it.", "The hull is built from a list of measured and predicted phases of these elements, in the same method. Most of those were relaxed by a learned potential and then loosely by DFT, which in a few left the potential's cell as it was.", "Without spin–orbit coupling, which lowers free atoms of Tl, Pb, Bi and Po, the cohesive energy is too high.", "A label such as S1 counts that element's sites, in the structure's order.", "The formation energy is relative to bcc Li, fcc Pb, fcc Ac and orthorhombic S₈.", "Our list of phases has no other structure of this formula, so none was compared.", "Actinium has no stable isotope, so this crystal is radioactive.", "The gap in r²SCAN+rVV10 is typically 20 to 30% too narrow, by our tests.", "With spin–orbit coupling a gap in r²SCAN+rVV10 is usually too narrow, so it needn't be nearer the real one than the gap without."], "structure": {"cell": {"a": 8.675, "b": 4.08, "c": 8.807, "beta": 100.61}, "sites": [["Li", "2e", 0.0948, 0.25, 0.0926], ["Pb", "2e", 0.6541, 0.25, 0.6679], ["Ac", "2e", 0.1683, 0.25, 0.723], ["S", "2e", 0.1011, 0.25, 0.3689], ["S", "2e", 0.5948, 0.25, 0.3403], ["S", "2e", 0.8134, 0.25, 0.0148]], "relaxed_in": "r²SCAN+rVV10", "before_relaxation": {"source": "a calculated one from the Alexandria database", "space_group": "P2_1/m", "cell": {"a": 8.773, "b": 4.093, "c": 8.866, "beta": 99.71}, "sites": [["Li", "2e", 0.0947, 0.25, 0.0909], ["Pb", "2e", 0.6531, 0.25, 0.6689], ["Ac", "2e", 0.1651, 0.25, 0.7199], ["S", "2e", 0.1017, 0.25, 0.368], ["S", "2e", 0.5992, 0.25, 0.3447], ["S", "2e", 0.8151, 0.25, 0.0209]]}}, "values": {"formation_energy_eV_per_atom": -1.615, "energy_above_hull_meV_per_atom": 56, "cohesive_energy_eV_per_atom": 4.58, "band_gap_eV": 2.33, "gap_is_direct": false, "least_direct_gap_eV": 2.45, "density_g_per_cm3": 5.82, "volume_Å3_per_atom": 25.53, "magnetic_order": "none", "formation_energy_with_spin_orbit_eV_per_atom": -1.57, "band_gap_with_spin_orbit_eV": 2.16, "least_direct_gap_with_spin_orbit_eV": 2.23, "dimensions_of_bonding": 3, "is_polar": false, "nearest_neighbours_Å": {"Li–S": 2.41, "Pb–S": 2.84, "Ac–S": 3.02}, "neighbours": {"Li": "4 S (1 at 2.41, 1 at 2.42 and 2 at 2.44 Å), 2 Li at 2.92 Å, 2 Pb at 3.42 Å and 1 Ac at 3.43 Å", "Pb": "6 S at 2.84 to 3.11 Å and 2 Li at 3.42 Å [PbS₆ octahedron, angles 84 to 102°]", "Ac": "7 S at 3.02 to 3.09 Å", "S1": "1 Li at 2.42 Å, 2 Pb at 3.01 Å and 3 Ac (1 at 3.07 and 2 at 3.09 Å)", "S2": "3 Pb (1 at 2.84 and 2 at 2.96 Å) and 2 Ac at 3.02 Å", "S3": "3 Li (1 at 2.41 and 2 at 2.44 Å), 2 Ac at 3.06 Å and 1 Pb at 3.11 Å"}, "lowest_mixture_of_other_formulas": [{"formula": "LiAcS2", "space_group": "P2_1/c", "share_of_atoms": 0.667, "formation_energy_eV_per_atom": -2.171, "structure_is_from": "Alexandria"}, {"formula": "PbS", "space_group": "Fm-3m", "share_of_atoms": 0.333, "formation_energy_eV_per_atom": -0.671, "structure_is_from": "the Materials Project"}], "energy_above_that_mixture_meV_per_atom": 56}, "notes_on_the_results": {"notes": ["Through its 4 S, Li shares edges with 2 Li, 2 Pb and 3 Ac, and corners with 2 Li (Li–S–Li 113°), 1 Pb and 3 Ac. Through its 6 S, Pb shares edges with 2 Li, 4 Pb and 4 Ac, and corners with 1 Li and 6 Ac. Through its 7 S, Ac shares faces with 2 Ac, edges with 3 Li, 4 Pb and 2 Ac, and corners with 3 Li and 6 Pb.", "No moments survive from a start with parallel spins.", "The band gap is indirect, from a point near k = (0.44, 0, 0.2) to Γ. The least direct gap lies at a point near k = (0.44, 0, 0.3). Here k is in the reciprocal axes of the conventional cell."]}, "run_times": {"relaxation_and_ground_state": ["The learned potential PET-MAD, first guess at the structure, which DFT may not use (12 atoms): 9 s on 4 vCPUs (AMD EPYC).", "r²SCAN+rVV10 single point, 2 runs (12 atoms): 21 s (24 k-points) and 88 s (36 k-points, spin-polarised) on 4 vCPUs (Intel Xeon).", "r²SCAN+rVV10 relaxation, 2 runs (12 atoms): 31 s (140 k-points, 2 steps) and 76 s (36 k-points, 11 steps) on 16 vCPUs (Intel Xeon).", "r²SCAN+rVV10 single point with band energies (12 atoms, 36 k-points, bands at 73 k-points): 13 s on 16 vCPUs (Intel Xeon).", "r²SCAN+rVV10 single point with band energies, 3 runs (12 atoms, 36 k-points): from 23 s (bands at 11 k-points) to 48 s (bands at 22 k-points) on 4 vCPUs (Intel Xeon), summing to 1.8 min.", "r²SCAN+rVV10+SOC single point with band energies, 2 runs (12 atoms, 24 k-points): 55 s (bands at 15 k-points) and 7.3 min (with a search for the band edges over many further k-points) on 16 vCPUs (Intel Xeon).", "Together these used 3.0 vCPU-hours."]}}